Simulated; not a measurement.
{"formula": "C15H26Br2N2Zn", "space_group": "P1", "property": "effective masses", "method": {"name": "r²SCAN+rVV10 without spin–orbit coupling or phonons, as the bare bands' conductivity masses, averaged over each edge's carriers at 300 K", "program": "The DFT code and BoltzTraP2 26.3.1"}, "notes": ["A carrier's mass is the harmonic mean over directions.", "The distance to the next band is the least at one k-point, among the states within 0.1 eV of the edge.", "Coordinates of k are in the reciprocal axes of the conventional cell.", "The remaining notes are on the crystal's structure and ground state.", "In a crystal of molecules, the gap in r²SCAN+rVV10 was typically 35 to 45% narrower than by G₀W₀ in our tests."], "caution": "Some of these results are doubtful; see the notes after them.", "structure": {"cell": {"a": 7.313, "b": 7.52, "c": 8.991, "alpha": 97.41, "beta": 112.58, "gamma": 110.78}, "sites": [["N", "1a", -0.006, 0.0045, -0.0025], ["N", "1a", 0.1355, 0.7966, 0.8013], ["H", "1a", 0.0083, 0.2865, 0.0056], ["H", "1a", 0.0438, 0.5039, 0.814], ["H", "1a", 0.0384, 0.6211, 0.397], ["H", "1a", 0.1289, 0.7241, 0.2295], ["H", "1a", 0.1199, 0.9841, 0.3306], ["H", "1a", 0.1469, 0.3075, 0.4578], ["H", "1a", 0.2197, 0.6077, 0.1092], ["H", "1a", 0.2532, 0.4172, 0.3289], ["H", "1a", 0.2639, 0.6438, 0.688], ["H", "1a", 0.3172, 0.8874, 0.67], ["H", "1a", 0.3239, 0.2097, 0.1309], ["H", "1a", 0.3913, 0.166, 0.4119], ["H", "1a", 0.4211, 0.7851, 0.9721], ["H", "1a", 0.45, 0.0274, 0.9613], ["H", "1a", 0.4675, 0.9718, 0.2313], ["H", "1a", 0.6483, 0.3782, 0.641], ["H", "1a", 0.6573, 0.4203, 0.3661], ["H", "1a", 0.6771, 0.614, 0.6173], ["H", "1a", 0.6864, 0.7573, 0.8555], ["H", "1a", 0.7396, 0.0915, 0.9148], ["H", "1a", 0.796, 0.7914, 0.0748], ["H", "1a", 0.7977, 0.0718, 0.2068], ["H", "1a", 0.8087, 0.5035, 0.9462], ["H", "1a", 0.8583, 0.3529, 0.4925], ["H", "1a", 0.8465, 0.3138, 0.1943], ["H", "1a", 0.9275, 0.7701, 0.4629], ["Zn", "1a", 0.0258, 0.014, 0.7778], ["C", "1a", 0.1502, 0.7139, 0.1157], ["C", "1a", 0.1426, 0.2767, 0.3341], ["C", "1a", 0.1915, 0.7491, 0.6635], ["C", "1a", 0.2188, 0.0706, 0.1416], ["C", "1a", 0.2233, 0.1184, 0.3139], ["C", "1a", 0.3058, 0.9159, 0.121], ["C", "1a", 0.342, 0.8859, 0.9651], ["C", "1a", 0.7593, 0.5162, 0.6344], ["C", "1a", 0.8072, 0.4733, 0.4863], ["C", "1a", 0.8385, 0.7972, 0.9705], ["C", "1a", 0.9052, 0.1502, 0.0204], ["C", "1a", 0.9094, 0.2019, 0.1913], ["C", "1a", 0.9323, 0.6464, 0.957], ["C", "1a", 0.9695, 0.6091, 0.8016], ["C", "1a", 0.9886, 0.6588, 0.492], ["Br", "1a", 0.334, 0.3133, 0.8303], ["Br", "1a", 0.6869, 0.968, 0.5618]], "relaxed_in": "r²SCAN+rVV10", "starting_structure": "a measured one from the Crystallography Open Database"}, "values": {"electron_mass_mₑ": 1.4, "electron_masses_by_direction_mₑ": {"at 7° from [111]": 0.75, "at 11° from a": 1.4, "at 15° from [01−1]": 14}, "electron_density_of_states_mass_mₑ": 2.2, "effective_density_of_conduction_states_at_300_K_per_cm3": 8.1e+19, "conduction_bottom_at": "Γ", "distance_to_the_next_conduction_band_eV": 0.76, "hole_mass_mₑ": 4.7, "hole_masses_by_direction_mₑ": {"at 11° from b": 1.9, "at 25° from [110]": 14, "at 4° from the normal to the ab plane": 28}, "hole_density_of_states_mass_mₑ": 5.5, "effective_density_of_valence_states_at_300_K_per_cm3": 3.2e+20, "valence_top_at": "zone-boundary point k = (0, 0.5, −0.5)", "distance_to_the_next_valence_band_eV": 0.29}, "ground_state": {"method": "r²SCAN+rVV10", "program": "dft", "energy_above_hull_meV_per_atom": 91, "magnetic_order": "none"}, "notes_on_the_results": {"notes": ["The remaining notes are on the crystal's structure and ground state.", "Its volume ends 6% smaller than in the measured structure from which it began. The calculation leaves out thermal and zero-point expansion."], "on_the_method": {"known_error": "We have no test on crystals of molecules or on bands as narrow as its holes', whose masses depend strongly on the functional, and whose real carriers often hop as small polarons."}}, "run_times": {"this_property": ["r²SCAN+rVV10 single point with band energies, 5 runs (46 atoms, 36 k-points): from 25 s (bands at 76 k-points) to 83 s (bands at 320 k-points) on 16 vCPUs, summing to 3.5 min.", "BoltzTraP2, band interpolation and Boltzmann transport (46 atoms, 4 bands, 598 irreducible k-points): 9 s on 4 vCPUs (AMD EPYC).", "Together these used 57 vCPU-minutes."]}}